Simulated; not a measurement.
{"formula": "Sr2Ag2BiAs", "space_group": "P-6m2", "property": "plasma frequency and Fermi velocity", "method": {"name": "r²SCAN+rVV10", "program": "The DFT code and BoltzTraP2 26.3.1", "known_error": "In our tests on 28 metals, its plasma frequencies missed the measured ones by 13% in the median and were mostly too high, most of all in the magnets Fe and FeSn, at 1.7 and 2.6 times the measured."}, "caution": "Some of these results are doubtful; see the notes after them.", "structure": {"cell": {"a": 4.716, "c": 8.439}, "sites": [["Sr", "2g", 0, 0, 0.238], ["Ag", "1c", "1/3", "2/3", 0], ["Ag", "1f", "2/3", "1/3", 0.5], ["Bi", "1d", "1/3", "2/3", 0.5], ["As", "1e", "2/3", "1/3", 0]], "relaxed_in": "r²SCAN+rVV10", "starting_structure": "a calculated one from the Open Quantum Materials Database"}, "values": {"plasma_frequency_eV": null, "rms_fermi_velocity_1e5_m_per_s": null, "resistivity_times_mean_free_path_1e-16_ohm_m2": null}, "ground_state": {"method": "r²SCAN+rVV10", "program": "dft", "energy_above_hull_meV_per_atom": 36, "magnetic_order": "none"}, "notes_on_the_results": {"notes": ["BoltzTraP2 interpolated the bands from 1764 irreducible k-points. The sums over the Fermi surface are at 300 K, without spin–orbit coupling. The plasma frequency is Drude's, unscreened. All electrons are taken to have one mean free path λ, which isn't calculated. Correlations that make electrons heavier are left out. The figures below failed a check, so they are only a guide, and aren't given as values.", "The plasma frequency is 0.47 eV in the ab plane and 0.21 along c, with a root mean square of 0.40. The root-mean-square velocity is 3.11 × 10⁵ m/s. On their own k-mesh, these sums have 0.017 states per eV and atom at the Fermi level.", "The resistivity times λ is 784 × 10⁻¹⁶ Ω m² in the ab plane and 2900 along c, with a harmonic mean of 1000. A product of over 999 isn't given as a value, since it is only rough, and the k-mesh's noise can make it far too low.", "With under 0.02 states per eV and atom at the Fermi level the sums are unsure, since the k-meshes may miss or misjudge such small pockets of carriers.", "The remaining notes are on the crystal's structure and ground state.", "The ground state's bands, in r²SCAN+rVV10, touch or overlap only slightly, and that functional can close a real gap."]}, "run_times": {"this_property": ["r²SCAN+rVV10 single point with band energies, 2 runs (6 atoms, 405 k-points): 21 s (bands at 56 k-points) and 23 s (bands at 120 k-points) on 4 vCPUs (Intel Xeon).", "r²SCAN+rVV10 single point with band energies, 7 runs (6 atoms, 405 k-points): from 9 s (bands at 264 k-points) to 29 s (bands at 1,764 k-points) on 16 vCPUs, summing to 94 s.", "BoltzTraP2, band interpolation and Boltzmann transport, 5 runs (6 atoms, 4 bands): from 3 s (56 irreducible k-points) to 33 s (1,764 irreducible k-points) on 4 vCPUs (AMD EPYC), summing to 49 s.", "Together these used 31 vCPU-minutes."]}}